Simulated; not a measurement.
{"formula": "Cu6Hg3As4S12", "space_group": "R3", "property": "electric field gradients and quadrupole couplings", "method": {"name": "r²SCAN", "program": "dft", "known_error": "These runs use's own PAW data, which differ from the ground state's."}, "notes": ["The gradients are for atoms at rest. Vzz is the tensor's principal value of largest size. A coupling is the size of eQVzz/h, for the isotope's tabulated quadrupole moment Q (Stone, IAEA, INDC(NDS)-0833, 2021). A site's number counts its element's sites in the structure's order.", "Spin–orbit coupling is left out, which can move the gradients at and beside Hg. In our tests it moved some heavy elements' by next to nothing, and Bi's in Bi₂Se₃ by over half.", "We haven't compared a gradient at Hg with measurement, so the known error doesn't cover it.", "The remaining notes are on the crystal's structure and ground state.", "r²SCAN puts Cu's and Ag's filled d levels too high, so such a compound's gap is typically 0.6 to 1.1 eV too narrow, and can close."], "caution": "Some of these results are doubtful; see the notes after them.", "structure": {"cell": {"a": 13.78, "c": 9.332}, "sites": [["Cu", "9b", 0.0347, 0.5964, 0], ["Cu", "9b", 0.0515, 0.1551, 0.6728], ["Hg", "9b", 0.109, 0.3638, 0.9971], ["As", "3a", 0, 0, 0.3093], ["As", "9b", 0.1698, 0.1164, 0.9906], ["S", "9b", 0.0386, 0.6099, 0.754], ["S", "9b", 0.0588, 0.1665, 0.4266], ["S", "9b", 0.11, 0.3448, 0.7197], ["S", "9b", 0.1933, 0.1295, 0.7486]], "relaxed_in": "r²SCAN", "starting_structure": "a measured one from the Crystallography Open Database"}, "values": {"sites": {"Cu1": {"Vzz_1e21_V_per_m2": -2.6, "asymmetry": 0.83, "isotope": "63Cu", "quadrupole_coupling_size_MHz": 13.8, "highest_NQR_line_MHz": 7.67}, "Cu2": {"Vzz_1e21_V_per_m2": 2.68, "asymmetry": 0.92, "isotope": "63Cu", "quadrupole_coupling_size_MHz": 14.3, "highest_NQR_line_MHz": 8.07}, "Hg": {"Vzz_1e21_V_per_m2": 7.05, "asymmetry": 0.59, "Vzz_axis": "at 86° to its shortest bond (to S)", "isotope": "201Hg", "quadrupole_coupling_size_MHz": 66.0, "highest_NQR_line_MHz": 34.8}, "As1": {"Vzz_1e21_V_per_m2": -17.9, "asymmetry": 0.0, "isotope": "75As", "quadrupole_coupling_size_MHz": 135, "highest_NQR_line_MHz": 67.5}, "As2": {"Vzz_1e21_V_per_m2": -17.5, "asymmetry": 0.07, "isotope": "75As", "quadrupole_coupling_size_MHz": 132, "highest_NQR_line_MHz": 65.9}, "S1": {"Vzz_1e21_V_per_m2": 12.6, "asymmetry": 0.56, "isotope": "33S", "quadrupole_coupling_size_MHz": 21.2, "highest_NQR_line_MHz": 11.1}, "S2": {"Vzz_1e21_V_per_m2": 11.4, "asymmetry": 0.81, "isotope": "33S", "quadrupole_coupling_size_MHz": 19.1, "highest_NQR_line_MHz": 10.6}, "S3": {"Vzz_1e21_V_per_m2": 9.94, "asymmetry": 0.17, "isotope": "33S", "quadrupole_coupling_size_MHz": 16.7, "highest_NQR_line_MHz": 8.38}, "S4": {"Vzz_1e21_V_per_m2": 13.5, "asymmetry": 0.18, "isotope": "33S", "quadrupole_coupling_size_MHz": 22.6, "highest_NQR_line_MHz": 11.4}}}, "ground_state": {"method": "r²SCAN", "program": "dft", "energy_above_hull_meV_per_atom": 29, "magnetic_order": "none"}, "notes_on_the_results": {"notes": ["Where the asymmetry is near 1, Vzz's sign and axis say little."]}, "run_times": {"this_property": ["r²SCAN single point with electric field gradients (25 atoms, 100 k-points): 87 s on 4 vCPUs (Intel Xeon)."]}}